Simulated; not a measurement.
{"formula": "CaPb2Sn3Te6", "space_group": "C2/m", "property": "orbital make-up of the electronic states", "method": {"name": "r²SCAN+rVV10, with Löwdin's projections of the states", "program": "our DFT code", "known_error": "In our tests on 61 crystals, our DFT code and VASP agreed within 0.05 eV on a centre and 1 point on a share nine times in ten, but another choice of orbitals often changes a share by 10 to 60% of itself, and typically moves a centre by 0.1 eV, or by 0.3 for an early metal's d and 0.7 for a metal's p."}, "notes": ["Our DFT code projects the states on free atoms' orbitals, made orthogonal by Löwdin's method, and our own script averages over energy, so counts and shares are approximate.", "A shell's centre is the mean energy of the middle 80% of its filled states, over all its element's atoms, and its marks are the means around their 10% and 90% points. Its count includes its share of the bonds, so a formally empty shell has one too.", "Energies are from the valence-band top, and states are counted down to −17 eV. A shell may have gaps between its marks, so its centre is a mean and needn't be a level. Weight in a distant band can pull a mark far out, and the centre too.", "The shares of the highest filled and the lowest empty state are means over any states that are degenerate with them. Those within 0.3 eV can differ, since a flatter band nearby can outweigh that state.", "The rest of the states lies in shells that aren't named, such as most elements' outer s, or in no orbital, as between the atoms. Most metals' empty p shells aren't projected on, so their neighbours' counts and shares take in part of that weight.", "The empty d shell of Ca is projected on for the shares, and not for the counts.", "The d shell of Ca is wide enough to take in part of the neighbours' states, so its weight in the filled states can be too high.", "These states are calculated without spin–orbit coupling, which would split Pb 6p, Sn 5p and Te 5p, and could mix or swap the make-up of the band edges.", "The remaining notes are on the crystal's structure and ground state.", "The ground state's two gaps alone don't show whether spin–orbit coupling has inverted the bands.", "Without spin–orbit coupling, the gap in r²SCAN+rVV10 of a compound of Pb, Bi or Po can be far wider than the real one, as it is in PbTe and Bi₂Te₃.", "With spin–orbit coupling a gap in r²SCAN+rVV10 is usually too narrow, unless the bands are inverted, so it needn't be nearer the real one than the gap without."], "values": {"filled_shells": {"Pb 6s": {"electrons_per_atom": 1.9, "centre_eV": -7.89, "lower_mark_eV": -10.3, "upper_mark_eV": -2.5}, "Pb 6p": {"electrons_per_atom": 1.8, "centre_eV": null, "lower_mark_eV": null, "upper_mark_eV": -1.1}, "Sn 5s": {"electrons_per_atom": 1.9, "centre_eV": -5.98, "lower_mark_eV": -9.1, "upper_mark_eV": -0.7}, "Sn 5p": {"electrons_per_atom": 1.9, "centre_eV": null, "lower_mark_eV": null, "upper_mark_eV": -1.7}, "Te 5s": {"electrons_per_atom": 1.8, "centre_eV": -11.11, "lower_mark_eV": -11.9, "upper_mark_eV": -8.1}, "Te 5p": {"electrons_per_atom": 4.5, "centre_eV": -2.46, "lower_mark_eV": -5.3, "upper_mark_eV": -0.8}}, "shares_within_0.3_eV_of_the_valence_band_top_percent": {"Te 5p": 62, "Sn 5s": 20, "Pb 6p": 4, "Pb 6s": 4, "Sn 5p": 3, "Ca 3d": 3, "Te 5s": 2, "the rest": 2}, "shares_within_0.3_eV_of_the_conduction_band_bottom_percent": {"Sn 5p": 38, "Pb 6p": 38, "Te 5s": 14, "Te 5p": 5, "the rest": 5}, "shares_of_the_highest_filled_state_percent": {"Te 5p": 65, "Sn 5s": 21, "Pb 6s": 7, "Ca 3d": 2, "Sn 5p": 2, "Pb 6p": 1, "the rest": 2}, "shares_of_the_lowest_empty_state_percent": {"Pb 6p": 40, "Sn 5p": 35, "Te 5s": 19, "Te 5p": 1, "the rest": 5}}, "structure": {"cell": {"a": 19.739, "b": 4.519, "c": 9.067, "beta": 103.37}, "sites": [["Ca", "2a", 0, 0, 0], ["Pb", "4i", 0.3337, 0, 0.6676], ["Sn", "2c", 0, 0, 0.5], ["Sn", "4i", 0.3337, 0, 0.1666], ["Te", "4i", 0.1652, 0, 0.5875], ["Te", "4i", 0.1659, 0, 0.077], ["Te", "4i", 0.4976, 0, 0.2478]], "relaxed_in": "r²SCAN+rVV10", "starting_structure": "a calculated one from the Alexandria database"}, "ground_state": {"method": "r²SCAN+rVV10", "program": "our DFT code", "energy_above_hull_meV_per_atom": 22, "magnetic_order": "none"}, "notes_on_the_results": {"notes": ["Part of Pb 6p lies far down, among the s bands, which pull its lower mark down to −10.5 eV, and can pull its centre too, which comes out at −3.58 eV, so neither is given as a value.", "Part of Sn 5p lies far down, among the s bands, which pull its lower mark down to −10.6 eV, and can pull its centre too, which comes out at −3.81 eV, so neither is given as a value."]}, "run_times": {"this_property": ["Our DFT code, r²SCAN+rVV10 single point with density of states, 2 runs (12 atoms, 196 k-points, 1,183-point k-mesh for the density of states): 52 to 65 s each on 16 vCPUs (AMD EPYC).", "Of these, the runs added for the analysis of the shells (methods run: r²SCAN+rVV10) used 17 vCPU-minutes.", "Of these, the runs added for the analysis of the band edges (methods run: r²SCAN+rVV10) used 14 vCPU-minutes.", "A calculation may also rest on runs that weren't added for it."]}}